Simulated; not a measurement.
{"formula": "La2GeMoO8", "space_group": "I-4", "property": "Pockels effect", "method": {"name": "r²SCAN perturbation theory for χ⁽²⁾, the Raman tensors, the Born charges and the vibrations at Γ, in a clamped cell at 0 K and at low optical frequency", "program": "The DFT code, with our own scripts for combining those by Veithen, Gonze and Ghosez's formula", "known_error": "In our tests on ten bulk crystals with gaps over 1.5 eV in r²SCAN, a main entry was typically 16% from the measured one and 0.6 to 1.3 times it, but three or four times off against films of AlN and GaN, and other entries were rougher."}, "notes": ["r is in Voigt's notation, with x, y and z along a, b and c. Symmetry gives the entries that aren't listed, and all change sign in the inverted crystal.", "Each largest value is over all polarisations of the light and directions of the field. The field's sense, which isn't given, is the one that makes r positive, and its parts' signs follow that.", "A field E changes the refractive index n by −n³rE/2.", "The remaining notes are on the crystal's structure and ground state.", "The gap in r²SCAN is typically 20 to 30% too narrow, by our tests."], "values": {"largest_r_pm_per_V": 4.03, "largest_n3r_pm_per_V": 35.6, "largest_n3r_over_the_permittivity_along_the_field_pm_per_V": 2.16, "of_the_largest_r": {"light_polarised": "at θ = 51° from z and φ = 41° from x", "field": "at θ = 63° from z and φ = 39° from x", "electrons_part_pm_per_V": 0.93, "ions_part_pm_per_V": 3.09, "clamped_permittivity_along_the_field": 16.9, "vibrations_that_give_most": [{"frequency_cm-1": 110, "part_pm_per_V": 0.89, "kinetic_energy": "56% on La, 25% on O and 12% on Mo"}, {"frequency_cm-1": 131, "part_pm_per_V": 0.67, "kinetic_energy": "61% on O and 37% on La"}]}, "of_the_largest_n3r_over_the_permittivity": {"light_polarised": "at θ = 57° from z and φ = 41° from x", "field": "at θ = 46° from z and φ = 40° from x", "refractive_index": 2.071, "r_pm_per_V": 3.89, "electrons_part_pm_per_V": 0.93, "ions_part_pm_per_V": 2.96, "clamped_permittivity_along_the_field": 16.0, "vibrations_that_give_most": [{"frequency_cm-1": 110, "part_pm_per_V": 0.67, "kinetic_energy": "56% on La, 25% on O and 12% on Mo"}, {"frequency_cm-1": 165, "part_pm_per_V": 0.6, "kinetic_energy": "43% on La, 30% on Ge and 25% on O"}]}, "r_pm_per_V": {"r41": -3.62, "r63": -2.99, "r51": -0.6, "r13": -0.37}, "electrons_parts_pm_per_V": {"r41": -0.82, "r63": -0.79, "r51": -0.07, "r13": -0.07}, "ions_parts_pm_per_V": {"r41": -2.8, "r63": -2.2, "r51": -0.53, "r13": -0.3}, "refractive_indices_for_light_polarised": {"across c": 2.085, "along c": 2.039}}, "structure": {"cell": {"a": 5.292, "c": 11.701}, "sites": [["La", "2a", 0, 0, 0], ["La", "2c", 0, 0.5, 0.25], ["Ge", "2b", 0, 0, 0.5], ["Mo", "2d", 0, 0.5, 0.75], ["O", "8g", 0.14, 0.2511, 0.8292], ["O", "8g", 0.1505, 0.7625, 0.4162]], "relaxed_in": "r²SCAN", "starting_structure": "a guess, made by putting other elements into another crystal's structure, and relaxing or resizing it with learned potentials"}, "ground_state": {"method": "r²SCAN", "program": "dft", "energy_above_hull_meV_per_atom": 0, "magnetic_order": "none"}, "notes_on_the_results": {"notes": ["The electrons' response keeps r²SCAN's own gap, which is about 2.9 eV on its k-mesh, though a mesh can miss the band edges. The cell is clamped, as above its acoustic resonances, so the part that a piezoelectric strain adds is left out.", "The product n³r is largest for about the same light and field as r."]}, "run_times": {"this_property": ["r²SCAN DFPT Raman tensors and χ⁽²⁾ with their ground state (12 atoms, 5×5×5 k-mesh, further k-points of its own for the field's response): 24 s on 16 vCPUs (AMD EPYC).", "r²SCAN DFPT Γ-point phonons, permittivity and Born charges with their ground state (12 atoms, 5×5×5 k-mesh, further k-points of its own for the field's response): 31 s on 16 vCPUs (AMD EPYC).", "Together these used 15 vCPU-minutes."]}}